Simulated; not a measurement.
{"formula": "NaNdMo2O8", "space_group": "I-4", "property": "band gap", "method": {"name": "HSE06, without phonons or spin–orbit coupling", "program": "our DFT code"}, "notes": ["Real 4f levels can lie within the gap, and absorb light below it.", "Coordinates of k are in the reciprocal axes of the conventional cell.", "The remaining notes are on the crystal's structure and ground state.", "Nd is calculated as trivalent, with its 4f electrons held in the core, so their moment and levels are left out. Its PAW file is pslibrary's, regenerated with an added f projector that was set by agreement with VASP."], "structure": {"cell": {"a": 5.285, "c": 11.49}, "sites": [["Na", "2a", 0, 0, 0], ["Nd", "2c", 0, 0.5, 0.25], ["Mo", "2b", 0, 0, 0.5], ["Mo", "2d", 0, 0.5, 0.75], ["O", "8g", 0.1435, 0.2381, 0.4133], ["O", "8g", 0.1518, 0.7411, 0.8319]], "relaxed_in": "r²SCAN", "starting_structure": "a calculated one from the Materials Project"}, "values": {"band_gap_eV": 4.85, "gap_type": "indirect", "valence_top_at": "Γ", "conduction_bottom_at": "zone-boundary point k = (0, 0, 1)", "least_direct_gap_eV": 4.9, "least_direct_gap_at": "Γ"}, "ground_state": {"method": "r²SCAN", "program": "our DFT code", "energy_above_hull_meV_per_atom": 0, "band_gap_eV": 3.8, "magnetic_order_without_4f_moments": "none"}, "notes_on_the_results": {"on_the_method": {"known_error": "In our tests on 35 oxides of early transition metals to which it gave over 4 eV, HSE06's gap was always wider than the measured one, mostly an edge of absorption, by 1.0 eV on average."}}, "run_times": {"this_property": ["Our DFT code, HSE06 single point with band energies (12 atoms, 32 k-points, bands at 4 k-points): 31 s on 16 vCPUs (Intel Xeon 6975P-C)."]}}